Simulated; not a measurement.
{"formula": "PS3F", "space_group": "Pc", "property": "band gap", "method": {"name": "HSE06, without phonons or spin–orbit coupling, but for the values that name the coupling", "program": "dft", "known_error": "In our tests on 150 semiconductors to which it gave 1 to 4 eV, HSE06 missed the measured gap by 0.3 eV on average, and was up to about 1 eV too narrow in ionic ones."}, "notes": ["HSE06's band edges were sought on its k-mesh, at points where the ground state's bands lie at or near their edges, and where its own levels pointed to a narrower gap. So a place that symmetry doesn't fix is usually taken from those bands, and is only rough.", "Coordinates of k are in the reciprocal axes of the conventional cell."], "caution": "The crystal's structure or ground state is in some doubt; see the notes after the results.", "structure": {"cell": {"a": 6.504, "b": 6.433, "c": 6.952, "beta": 129.59}, "sites": [["P", "2a", 0, 0.1981, 0], ["S", "2a", -0.0834, 0.1189, 0.5126], ["S", "2a", 0.2225, 0.2119, 0.872], ["S", "2a", 0.6892, 0.3665, 0.829], ["F", "2a", 0.2371, 0.2566, 0.2774]], "relaxed_in": "r²SCAN+rVV10", "starting_structure": "a calculated one from the Alexandria database"}, "values": {"band_gap_eV": 3.14, "gap_type": "indirect", "valence_top_at": "near k = (0.06, 0, −0.51)", "conduction_bottom_at": "zone-boundary point k = (0.5, 0, 0)", "least_direct_gap_eV": 3.23, "least_direct_gap_at": "near k = (0.08, 0, −0.55)", "band_gap_with_spin_orbit_eV": 3.14}, "ground_state": {"method": "r²SCAN+rVV10", "program": "dft", "energy_above_hull_meV_per_atom": 79, "band_gap_eV": 2.32, "magnetic_order": "none"}, "notes_on_the_results": {"notes": ["Spin–orbit coupling doesn't change the gap in r²SCAN on this structure, and so is taken not to change HSE06's.", "The remaining notes are on the crystal's structure and ground state.", "The crystal's relaxation moved far from the starting structure."]}, "run_times": {"this_property": ["HSE06 single point with band energies (10 atoms, 48 k-points, bands at 6 k-points): 16 s on 16 vCPUs (AMD EPYC).", "r²SCAN single point, 2 runs (10 atoms): 9 s (48 k-points) and 14 s (180 k-points) on 4 vCPUs (AMD EPYC).", "r²SCAN single point with band energies (10 atoms, 48 k-points, bands at 114 k-points): 9 s on 16 vCPUs (AMD EPYC).", "r²SCAN single point with band energies, 2 runs (10 atoms, 48 k-points): 17 s (bands at 40 k-points) and 18 s (bands at 54 k-points) on 4 vCPUs (AMD EPYC).", "r²SCAN+SOC single point with band energies (10 atoms, 48 k-points, with a search for the band edges over many further k-points): 25 s on 16 vCPUs (AMD EPYC).", "Together these used 17 vCPU-minutes.", "Of these, the runs added for a study of the band edges with spin–orbit coupling (methods run: r²SCAN, r²SCAN+SOC) used 13 vCPU-minutes.", "A calculation may also rest on runs that weren't added for it."]}}